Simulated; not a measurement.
{"formula": "FeH2P3O10", "space_group": "P2_1/c", "property": "Bader charges", "method": {"name": "r²SCAN+U (U = 2.5 eV on Fe), with Bader's analysis of the density", "program": "our DFT code", "known_error": "In our tests on over 100 crystals, our DFT code's and VASP's mean charges of an element differed by 0.01 e in the median, and by about 0.3 e at most, in perchlorates, where our DFT code's match a calculation with all the electrons."}, "notes": ["Sites are numbered by element in the order of the structure's list, and are given only where an element's atoms differ by 0.05 e or more.", "A Bader charge is not an oxidation state: in a salt it's usually smaller, and in an alloy it also counts how the atoms share the space.", "Our own script averages the atoms' charges, and gives any maximum of the density on a bond between two like atoms of a non-metal or metalloid to those atoms.", "The remaining notes are on the crystal's structure and ground state.", "In our tests on oxides, the gap in r²SCAN with a U missed measured ones by 0.5 eV on average, and was about as often too wide as too narrow.", "r²SCAN+U can choose the wrong magnetic order, or give one to a crystal that really has none."], "values": {"mean_charges_e": {"Fe": 2.08, "H": 0.67, "P": 3.89, "O": -1.51}, "charges_of_unlike_sites_e": {"O1": -1.52, "O2": -1.52, "O3": -1.52, "O4": -1.45, "O5": -1.6, "O6": -1.6, "O7": -1.49, "O8": -1.43, "O9": -1.49, "O10": -1.49}, "mean_basin_volumes_Å3": {"Fe": 7.4, "H": 1.6, "P": 2.8, "O": 16.3}}, "structure": {"cell": {"a": 7.408, "b": 8.845, "c": 12.386, "beta": 112.93}, "sites": [["Fe", "4e", 0.2516, 0.0687, 0.2065], ["H", "4e", 0.2211, 0.1426, 0.4419], ["H", "4e", 0.2426, 0.6779, 0.8876], ["P", "4e", 0.1441, 0.108, 0.7917], ["P", "4e", 0.2084, 0.62, 0.4765], ["P", "4e", 0.352, 0.1077, 0.6325], ["O", "4e", 0.0098, 0.1424, 0.0755], ["O", "4e", 0.0716, 0.5742, 0.7528], ["O", "4e", 0.2002, 0.2282, 0.3149], ["O", "4e", 0.2044, 0.0831, 0.5048], ["O", "4e", 0.2281, 0.0392, 0.7032], ["O", "4e", 0.2594, 0.0201, 0.9093], ["O", "4e", 0.3018, 0.5827, 0.6043], ["O", "4e", 0.3184, 0.7417, 0.9547], ["O", "4e", 0.3973, 0.2288, 0.1654], ["O", "4e", 0.4711, 0.5087, 0.8409]], "relaxed_in": "r²SCAN+U (U = 2.5 eV on Fe)", "starting_structure": "a calculated one from the Materials Project"}, "ground_state": {"method": "r²SCAN+U", "program": "our DFT code", "energy_above_hull_meV_per_atom": 0, "magnetic_order": "antiferromagnetic"}, "notes_on_the_results": {"notes": ["The basins leave out 3% of the cell, where the density is under 0.001 electrons per bohr³."]}, "run_times": {"this_property": ["Our DFT code, r²SCAN+U single point with Bader charges (64 atoms, 60 k-points, spin-polarised): 2.1 min on 16 vCPUs (AMD EPYC)."]}}